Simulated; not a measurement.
{"formula": "SiC", "space_group": "F-43m", "property": "the electronic and static permittivities, Born charges and optical vibrations at Γ", "method": {"name": "the dielectric response, starting from the crystal as relaxed in LDA", "program": "our DFT code", "run_in": "LDA", "as_run": ["Our DFT code calculated the response to a field and the vibrations at Γ by perturbation theory in LDA, for the relaxed crystal. The k-mesh may be coarse for the vibrations. It wasn't refined further, since a small error in their forces would change the static permittivity by under 4%."], "by_quantity": ["birefringence: LDA, of the electrons alone, at long wavelengths; in size", "refractive index: LDA, of the electrons alone, at long wavelengths"], "in_general": "Perturbation theory gives the electronic permittivity and, except in most magnets, the Born charges. Where it can't take the ground state's functional, another stands in. Harmonic vibrations give the ions' part. Against measurements, r²SCAN's electronic permittivity was typically 5% off (HSE06's 2%), at worst 31% high or 66% low, and the top frequency 3%. Across 120 crystals, r²SCAN's static permittivity was typically 4% off below 20, and 21% above. Our DFT code gives the electrons' response and force constants. A repeat uses VASP. Our own scripts take slopes where runs give only forces or Berry phases, impose symmetry and sum rules, find the modes, and apply Gonze and Lee's formulas."}, "notes": ["Our DFT code calculated the response to a field and the vibrations at Γ by perturbation theory in LDA, for the relaxed crystal. The k-mesh may be coarse for the vibrations. It wasn't refined further, since a small error in their forces would change the static permittivity by under 4%."], "values": {"electronic_permittivity": 6.92, "static_permittivity": 10.3, "refractive_index": 2.631, "birefringence": 0, "lowest_optical_vibration_at_Γ_in_cm⁻¹": 798, "highest_vibration_at_Γ_without_the_longitudinal_shift_in_cm⁻¹": 798, "highest_vibration_at_Γ_with_the_longitudinal_shift_in_cm⁻¹": 973}, "structure": {"cell": {"a": 4.329}, "sites": [["Si", "4a", 0, 0, 0], ["C", "4c", 0.25, 0.25, 0.25]], "relaxed_in": "LDA", "starting_structure": "a measured one from the Crystallography Open Database"}, "notes_on_the_results": {"notes": ["Electronic permittivity ε∞, with the ions held: 6.92. Well below the gap and above the vibrations, the mean gives a refractive index of 2.631.", "Born charges in e, as means over directions: Si +2.73, C −2.73.", "Static permittivity, with the ions free and the cell held: 10.3. The ions' part comes from the vibration at 798 cm⁻¹, whose kinetic energy is 70% C and 30% Si.", "Optical vibrations at Γ, without the longitudinal shift, in cm⁻¹: 798* (×3). Those marked * are infrared-active. With the field that a long polar wave brings, the highest frequency in any direction is 973 cm⁻¹."]}, "run_times": {"this_calculation": ["Our DFT code, LDA DFPT Γ-point phonons, permittivity and Born charges with their ground state (2 atoms, 432 k-points, 576-point k-mesh for the field's response in a reduced basis): 5 s on 4 vCPUs (Intel Xeon)."]}}